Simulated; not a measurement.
{"step": "Ge–H → bare Ge + H in a nearby bond, in a cell of charge +1", "site": "a dangling bond on Ge, backed by two Si and one Ge", "place": "1.4 Å into the Si₀.₅Ge₀.₅ from interface 1, relaxed Si₀.₅Ge₀.₅(001) under SiO₂", "stack": "SiO₂ on relaxed Si₀.₅Ge₀.₅(001)", "series": ["H that leaves one passivated site, to end in a nearby bond (at H107, a dangling bond on Ge, backed by two Si and one Ge) in a stack of SiO₂ on relaxed Si₀.₅Ge₀.₅(001), by the charge", "the step X–H → bare X + H in a nearby bond, in a cell of charge +1 (X is the site's own atom), at the dangling bonds in a stack of SiO₂ on relaxed Si₀.₅Ge₀.₅(001)", "X–H → bare X + H in a nearby bond, in a cell of charge +1 (X is the site's own atom), at the dangling bond that H107 leaves in a stack of SiO₂ on relaxed Si₀.₇₅Ge₀.₂₅(001), and in stacks of the same bonding, by the channel's share of Ge"], "model": "The clean cell has 212 atoms and is 11.1 × 11.1 Å in the plane. It repeats 18 Å of Si₀.₅Ge₀.₅ and 12 Å of amorphous SiO₂, with no vacuum. In the plane the Si₀.₅Ge₀.₅ has r²SCAN's lattice constant (a = 5.550 Å). The alloy is ordered, but its atoms that bond to the film's anions are all Si, and those that bear H are Ge. Its band edges are those of a 16-atom cell, which in r²SCAN lay within 0.06 eV (about 10% of the gap) of the mean of six random 64-atom ones. The film is one small, fully bonded network of about 2.2 g/cm³, which stands in for the glass. The channel's atoms with one, two and three bonds to O number 5, 2 and 1 at interface 1, and 4, 3 and 2 at interface 2. The cell is one of 48 networks that were annealed by switching bonds under a model of springs, with four H atoms on chosen sorts of site. The learned potential PET-MAD relaxed the lowest, and r²SCAN chose among eight for a low energy, a clean gap, a small field in the channel and a usual density. The cell was aged until 47 anneals and pushes with PET-MAD proposed nothing that r²SCAN put 0.01 eV lower. r²SCAN then relaxed its atoms and its period. A real interface has many local structures, and this is only one.", "method": "Plane-wave PAW DFT in our DFT code, with waves that fade out about a cutoff of 510 eV and end at 561, the one k-point (¼, ¼, ¼) and 0.01 eV of Gaussian smearing. A model of springs sketched routes for this step, with its possible partners and the sides from which they meet. A learned potential followed those, and proposed 4 routes. The meta-GGA r²SCAN took a single point at each one's top, and relaxed the ends of each, with all atoms free in a fixed lattice. It ran a climbing-image nudged elastic band of five inner images on 3 of them, and the one with about the lowest top is given, with a preference for the named bonds and for low ends. The screened hybrid HSE06 then relaxed that route's ends and band again. The values in the double range-separated hybrid HISS are single points on HSE06's structures. A charge's periodic images are removed by this study's own solution of Komsa and Pasquarello's model for layered dielectrics. A band edge is the bulk's in the same functional, lined up by the potential in its layer. Every functional's start, top and end were solved with a search for lower electronic states. This is one step at one site of one model, and another mechanism can be lower. The energies have no vibrations, tunnelling or temperature.", "known_errors": "Against 10 measured activation energies of H₂'s reaction with dangling bonds and of the H's loss, with zero-point terms, HSE06 was 0.35 eV off on average (16% of their size). That missed our marks, but beat predicting no change between like cases. The others' mean misses were: HISS 0.36 eV (17%), r²SCAN 0.39 eV (18%). At the Si and Ge of a channel, its barriers counted from H₂ in the gas were on average 0.33 eV too low (21%), and its energies to free an H atom 0.48 eV too high (18%). Some of the measured barriers count from H₂ dissolved in the oxide, which could move that first error by 0.1 eV (6%) either way. Those are all in Si, SiGe, SiC or SiO₂, and no other material's, passivant's or step's energy was checked. This stack's HSE06 barrier for electrons from Si₀.₅Ge₀.₅ into amorphous SiO₂, as a mean over its interfaces, is 0.82 eV (27%) under one laboratory's measurement. In 162 cases drawn at random, a wider search from another seed found a top over 0.1 eV lower in r²SCAN for 11, by up to 1.05 eV (65% of its barrier). In 124 cases, VASP's r²SCAN barrier on the same structures differed by 0.01 eV on average (0.9%).", "notes": ["In HSE06, HISS and r²SCAN the start has a hole in the stack's own bands, or on atoms further from the site. Its energy then may depend on this thin cell, so no barrier or reaction energy uses it."], "conventions": "The reaction energy is the end's less the start's. Each is this route's own local minimum, with the reactants or the products side by side, and their lowest form can lie well under it. Atoms keep their numbers in the clean stack, but for added ones and the site's own H, which follow those, and z runs across the layers. Each near atom is given in one periodic image, so a bond may cross the cell's edge. An IAO charge is an atom's charge in our DFT code's intrinsic atomic orbitals. This thin cell's gap is wider than the bulk's, so it can hold a carrier on atoms that it would leave in a thick layer.", "bonds_in_HSE06": {"broken": ["Si92–Si99", "Ge100–H213"], "formed": ["Si92–H213", "Si99–H213"]}, "reverse_barrier_eV": {"HSE06": 0.5, "HISS": 0.64, "r²SCAN": 0.47}, "eV over the neutral passivated site alone and a hole at the valence edge of Si₀.₅Ge₀.₅": {"top": {"HSE06": 2.18, "HISS": 2.25, "r²SCAN": 2.31}, "end": {"HSE06": 1.68, "HISS": 1.61, "r²SCAN": 1.83}}, "paths": {"HSE06": {"distance_along_it_angstrom": [0.0, 0.9, 1.79, 2.03, 2.97, 3.66, 4.22], "uncorrected_energy_eV": [0.0, 0.39, 1.27, 1.25, 1.7, 1.3, 1.2], "lengths_angstrom": {"Si92–Si99": [2.38, 2.4, 2.39, 2.39, 2.56, 2.93, 3.09], "Si92–H213": [3.21, 2.66, 1.82, 1.94, 1.58, 1.63, 1.65], "Si99–H213": [3.96, 3.36, 2.98, 2.94, 2.06, 1.64, 1.61], "Ge100–H213": [1.52, 1.53, 1.64, 1.62, 2.12, 2.69, 3.01]}}, "r²SCAN": {"distance_along_it_angstrom": [0.0, 0.6, 1.3, 1.95, 2.64, 3.27, 3.9], "uncorrected_energy_eV": [0.0, 0.14, 0.88, 1.47, 1.81, 1.48, 1.34], "lengths_angstrom": {"Si92–Si99": [2.38, 2.39, 2.41, 2.4, 2.57, 2.91, 3.11], "Si92–H213": [3.21, 2.94, 2.31, 1.71, 1.57, 1.62, 1.65], "Si99–H213": [3.95, 3.58, 3.09, 2.7, 2.04, 1.65, 1.61], "Ge100–H213": [1.52, 1.52, 1.54, 1.68, 2.14, 2.66, 3.02]}}}, "hydrogen's_vibrations_in_r²SCAN": {"moving_atoms_with_all_others_held": ["H213"], "harmonic_modes_per_cm": {"start": [606, 629, 2154], "top": ["597i", 529, 1729], "end": [518, 860, 1764]}, "zero_point_energy_to_add_eV": {"barrier": {"H": -0.07, "D": -0.05}, "reverse_barrier": {"H": -0.055, "D": -0.039}, "reaction_energy": {"H": -0.015, "D": -0.011}}}, "rates": {"about": "Estimates as (kT/h) exp(−barrier/kT), with any zero-point term above, and with no entropy or tunnelling. They are for atoms that already lie as at that end, so the supply of a reactant isn't in them. A barrier under 0.15 eV has none, nor has a path with no top between its ends, or an end that is held or that lies over a dip. The isotope ratio is from the harmonic partition functions of the modes above. An error of 0.1 eV is a factor of 18 at 125 °C, and of 6 at 400 °C.", "reverse at 125 °C": {"log10_per_second": {"HSE06": 7.3, "HISS": 5.5, "r²SCAN": 7.7}, "spread_in_decades": 2.2, "rate_over_that_with_D_for_every_moving_H": 1.7}, "reverse at 400 °C": {"log10_per_second": {"HSE06": 9.8, "HISS": 8.8, "r²SCAN": 10.0}, "spread_in_decades": 1.2, "rate_over_that_with_D_for_every_moving_H": 1.5}}, "electrons_in_HSE06": {"gap of Si₀.₅Ge₀.₅, eV": 0.93, "start": {"iao_charges": {"H213": -0.02, "Ge100": 0.02, "Si92": -0.01, "Si99": 0.58}, "hirshfeld_spins": {"Ge22": 0.02, "Ge37": 0.02, "Ge35": 0.02, "Si21": 0.02}}, "top": {"iao_charges": {"H213": 0.04, "Ge100": 0.01, "Si92": 0.07, "Si99": 0.63}, "hirshfeld_spins": {"Ge100": 0.49}, "localised orbitals over the valence edge of Si₀.₅Ge₀.₅": [{"eV": -0.74, "spin": "up", "filling": 1.0, "largest_shares": {"Ge100": 0.28, "Ge93": 0.06, "Si92": 0.05, "Ge77": 0.05}}, {"eV": 0.47, "spin": "down", "filling": 0.0, "largest_shares": {"Ge100": 0.32, "Si92": 0.08, "H213": 0.06}}]}, "end": {"iao_charges": {"H213": -0.12, "Ge100": -0.02, "Si92": 0.21, "Si99": 0.76}, "hirshfeld_spins": {"Ge100": 0.5, "Si92": 0.08}, "localised orbitals over the valence edge of Si₀.₅Ge₀.₅": [{"eV": -0.87, "spin": "up", "filling": 1.0, "largest_shares": {"Ge100": 0.26, "Si92": 0.05, "Ge93": 0.05, "Ge82": 0.04}}, {"eV": 0.35, "spin": "down", "filling": 0.0, "largest_shares": {"Ge100": 0.33, "Si92": 0.11, "Si97": 0.05}}]}}, "ends_in_HSE06": {"start": [{"atom": "H213", "bonds_angstrom": {"Ge100": 1.522}}, {"atom": "Ge100", "bonds_angstrom": {"H213": 1.522, "Si92": 2.359, "Si97": 2.427, "Ge93": 2.438}, "bond_angles_degrees": [101.0, 103.1, 108.3, 109.5, 114.4, 118.6]}, {"atom": "Si92", "bonds_angstrom": {"Si83": 2.341, "Ge100": 2.359, "Si99": 2.378, "Ge84": 2.397}, "bond_angles_degrees": [97.0, 98.7, 108.8, 109.6, 113.6, 124.5]}, {"atom": "Si99", "bonds_angstrom": {"O182": 1.66, "Si92": 2.378, "Si104": 2.402, "Ge91": 2.438}, "bond_angles_degrees": [101.3, 103.9, 106.9, 108.2, 116.6, 119.4]}], "end": [{"atom": "H213", "bonds_angstrom": {"Si99": 1.61, "Si92": 1.653}, "bond_angles_degrees": [142.7]}, {"atom": "Ge100", "bonds_angstrom": {"Si92": 2.34, "Ge93": 2.418, "Si97": 2.435}, "bond_angles_degrees": [101.1, 110.4, 111.6]}, {"atom": "Si92", "bonds_angstrom": {"H213": 1.653, "Si83": 2.318, "Ge100": 2.34, "Ge84": 2.362}, "bond_angles_degrees": [96.4, 102.8, 105.8, 106.9, 118.6, 123.3]}, {"atom": "Si99", "bonds_angstrom": {"H213": 1.61, "O182": 1.634, "Si104": 2.385, "Ge91": 2.415}, "bond_angles_degrees": [99.6, 99.8, 103.8, 114.2, 115.9, 123.2]}]}, "near_atoms_in_HSE06_angstrom": {"start": {"H213": [1.35, 1.22, 1.16], "Si92": [0.02, -0.13, -1.43], "Si99": [-1.77, -0.89, -0.07], "Ge100": [1.16, 1.6, -0.3], "O182": [-1.56, -0.99, 1.58], "Si97": [-0.58, 3.3, -0.19], "Si83": [-1.2, 1.23, -2.89], "Ge84": [1.48, -1.56, -2.69], "O195": [-0.77, 3.2, 1.46], "Si104": [-3.51, 0.76, -0.21], "O189": [0.68, -3.58, 1.18], "O201": [3.79, -0.2, 1.15], "O156": [2.5, 0.96, 3.15], "Si113": [-2.27, -1.97, 2.66], "Ge91": [-2.54, -2.91, -1.19], "O154": [-3.91, 1.2, 1.32], "Ge93": [3.12, 2.59, -1.35], "O158": [-1.72, -3.46, 2.34], "O183": [1.72, 4.0, 1.64], "Si117": [0.29, 4.0, 2.39], "Si124": [1.71, 0.26, 4.39], "Si123": [3.95, 0.44, 2.63], "Si74": [0.26, 2.61, -4.13], "O209": [-3.87, -2.06, 2.44], "Ge79": [2.94, -0.15, -4.07], "Ge88": [-3.98, -1.65, -2.75], "Ge82": [1.67, 4.03, -2.73]}, "top, those over 0.1 Å from the start": {"H213": [0.0, 0.0, 0.0], "Si92": [0.06, -0.14, -1.57], "Ge100": [1.21, 1.71, -0.37], "Ge93": [3.22, 2.64, -1.4]}, "end, those over 0.1 Å from the start": {"H213": [-0.52, -0.71, -0.52], "Si92": [0.32, 0.06, -1.71], "Si99": [-2.01, -0.97, 0.04], "Ge100": [1.27, 1.7, -0.33], "O182": [-1.71, -0.99, 1.64], "Ge84": [1.59, -1.61, -2.79], "Si113": [-2.32, -2.02, 2.75], "Ge93": [3.22, 2.66, -1.39], "O209": [-3.91, -2.13, 2.55]}}, "other_routes_in_r²SCAN": ["Its top lies 0.13 eV over the given one's.", "Its top lies 0.15 eV over the given one's."], "run_times": ["r²SCAN relaxation in our DFT code (212 atoms): 49 s on 16 vCPUs (AMD EPYC).", "r²SCAN single point with a search for lower states in our DFT code, 4 runs (212 atoms): 142 to 165 s each on 16 vCPUs (AMD EPYC).", "sketches of the reaction's routes from a model of springs, 2 runs: 5 to 7 s each on 2 vCPUs (AMD EPYC).", "searches for saddles and their ends with a learned potential, and not DFT, 2 runs (212 atoms): 21 to 32 s each on one shared H100.", "r²SCAN single point in our DFT code, 12 runs (212 atoms): 65 to 182 s each on 16 vCPUs (AMD EPYC 9755, AMD EPYC 9R45, Intel Xeon, Intel Xeon 6975P-C, Intel Xeon Platinum 8488C).", "r²SCAN relaxation of a reaction's end in our DFT code, 20 runs (212 atoms): 124 to 945 s each on 16 vCPUs (AMD EPYC, AMD EPYC 9755, AMD EPYC 9R45, Intel Xeon).", "r²SCAN elastic band in our DFT code, 7 runs (212 atoms): 921 to 3,416 s each on 32 vCPUs (AMD EPYC, AMD EPYC 9755, Intel Xeon).", "HSE06 relaxation in our DFT code (212 atoms): 384 s on 16 vCPUs (AMD EPYC).", "HSE06 single point with a search for lower states in our DFT code, 4 runs (212 atoms): 36 to 37 s each on one H100.", "HSE06 relaxation of a reaction's end in our DFT code, 2 runs (212 atoms): 628 to 682 s each on 16 vCPUs (AMD EPYC).", "HSE06 elastic band in our DFT code (212 atoms): 6,141 s on 32 vCPUs (AMD EPYC).", "HISS single point with a search for lower states in our DFT code, 3 runs (212 atoms): 48 to 50 s each on one H100.", "HISS single point with a search for lower states in our DFT code (212 atoms): 56 s on one H200.", "r²SCAN displacements of hydrogen in our DFT code, 3 runs (212 atoms): 308 to 510 s each on 16 vCPUs (AMD EPYC, Intel Xeon).", "search of the reaction's routes with the learned potential PET-MAD (212 atoms): 710 s on 16 vCPUs (AMD EPYC)."]}